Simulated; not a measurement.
{"formula": "In3CrO6", "space_group": "R-3", "property": "infrared spectrum", "method": {"name": "r²SCAN+U (U = 1 eV on Cr), from the harmonic vibrations at Γ and the Born charges, with those charges from Berry phases, and with the electronic permittivity in HSE06", "program": "dft", "known_error": "In our tests of r²SCAN on 200 measured infrared and Raman lines of 41 crystals, half of the frequencies were within 1.6% and nine in ten within 7%, soft ones worst, but no intensity was compared with a measurement; none of those tests was on a magnet."}, "notes": ["In our tests HSE06's electronic permittivity was 5% below the measured one in MnO, and 7 to 25% below PBEsol+U's in four oxides.", "By symmetry, the optical modes are 9Ag + 9Eg, seen in Raman spectra alone; and 10Au + 10Eu, seen in infrared spectra alone.", "Only a few kinds of bond are examined in naming a mode's motion, so it may also stretch others.", "The lines are at their harmonic, transverse frequencies. Stability away from Γ wasn't calculated. Intensities are areas, averaged over directions and for a mole of the formula as it's written. A relative one has the largest as 100, and is null where symmetry forbids the line. Brackets give the direction of the field that is absorbed. Only the main shares of the kinetic energy are given.", "The remaining notes are on the crystal's structure and ground state.", "In our tests on oxides, the gap in r²SCAN with a U missed measured ones by 0.5 eV on average, and was about as often too wide as too narrow.", "r²SCAN+U can choose the wrong magnetic order, or give one to a crystal that really has none."], "caution": "The crystal's structure or ground state is in some doubt; see the notes after the results.", "values": {"infrared_active_lines": 20, "strongest_line_cm-1": 416, "its_intensity_km_per_mol": 1987, "total_intensity_km_per_mol": 6908, "highest_polar_longitudinal_frequency_cm-1": 669, "lines": [{"frequency_cm-1": 111, "symmetry": "Eu (⊥ c)", "relative_intensity": 0, "raman_active": false, "kinetic_energy": "In 85%"}, {"frequency_cm-1": 116, "symmetry": "Au (∥ c)", "relative_intensity": 0, "raman_active": false, "kinetic_energy": "In 85%"}, {"frequency_cm-1": 135, "symmetry": "Ag", "relative_intensity": null, "raman_active": true, "kinetic_energy": "In 95%"}, {"frequency_cm-1": 140, "symmetry": "Eg", "relative_intensity": null, "raman_active": true, "kinetic_energy": "In 96%"}, {"frequency_cm-1": 150, "symmetry": "Ag", "relative_intensity": null, "raman_active": true, "kinetic_energy": "In 97%"}, {"frequency_cm-1": 159, "symmetry": "Eu (⊥ c)", "relative_intensity": 0, "raman_active": false, "kinetic_energy": "In 76%, Cr 15%"}, {"frequency_cm-1": 175, "symmetry": "Au (∥ c)", "relative_intensity": 0, "raman_active": false, "kinetic_energy": "In 80%"}, {"frequency_cm-1": 178, "symmetry": "Eg", "relative_intensity": null, "raman_active": true, "kinetic_energy": "In 94%"}, {"frequency_cm-1": 211, "symmetry": "Ag", "relative_intensity": null, "raman_active": true, "kinetic_energy": "In 95%"}, {"frequency_cm-1": 238, "symmetry": "Eg", "relative_intensity": null, "raman_active": true, "kinetic_energy": "In 98%"}, {"frequency_cm-1": 261, "symmetry": "Au (∥ c)", "relative_intensity": 7, "raman_active": false, "kinetic_energy": "Cr 74%, In 16%"}, {"frequency_cm-1": 268, "symmetry": "Eu (⊥ c)", "relative_intensity": 25, "raman_active": false, "kinetic_energy": "O 37%, Cr 36%, In 27%"}, {"frequency_cm-1": 286, "symmetry": "Eu (⊥ c)", "relative_intensity": 18, "raman_active": false, "kinetic_energy": "Cr 56%, In 22%, O 22%"}, {"frequency_cm-1": 287, "symmetry": "Au (∥ c)", "relative_intensity": 11, "raman_active": false, "kinetic_energy": "O 44%, In 34%, Cr 22%"}, {"frequency_cm-1": 292, "symmetry": "Eg", "relative_intensity": null, "raman_active": true, "kinetic_energy": "O 97%"}, {"frequency_cm-1": 315, "symmetry": "Ag", "relative_intensity": null, "raman_active": true, "kinetic_energy": "O 99%"}, {"frequency_cm-1": 329, "symmetry": "Eg", "relative_intensity": null, "raman_active": true, "kinetic_energy": "O 99%"}, {"frequency_cm-1": 336, "symmetry": "Eu (⊥ c)", "relative_intensity": 0, "raman_active": false, "kinetic_energy": "O 85%"}, {"frequency_cm-1": 348, "symmetry": "Au (∥ c)", "relative_intensity": 0, "raman_active": false, "kinetic_energy": "O 95%"}, {"frequency_cm-1": 372, "symmetry": "Ag", "relative_intensity": null, "raman_active": true, "kinetic_energy": "O 99%"}, {"frequency_cm-1": 386, "symmetry": "Eu (⊥ c)", "relative_intensity": 24, "raman_active": false, "kinetic_energy": "O 87%"}, {"frequency_cm-1": 394, "symmetry": "Au (∥ c)", "relative_intensity": 11, "raman_active": false, "kinetic_energy": "O 80%, Cr 19%", "motion": "stretches Cr–O"}, {"frequency_cm-1": 412, "symmetry": "Au (∥ c)", "relative_intensity": 0, "raman_active": false, "kinetic_energy": "O 83%"}, {"frequency_cm-1": 416, "symmetry": "Eg", "relative_intensity": null, "raman_active": true, "kinetic_energy": "O 97%"}, {"frequency_cm-1": 416, "symmetry": "Eu (⊥ c)", "relative_intensity": 100, "raman_active": false, "kinetic_energy": "O 59%, Cr 38%"}, {"frequency_cm-1": 433, "symmetry": "Ag", "relative_intensity": null, "raman_active": true, "kinetic_energy": "O 96%"}, {"frequency_cm-1": 457, "symmetry": "Au (∥ c)", "relative_intensity": 52, "raman_active": false, "kinetic_energy": "O 68%, Cr 29%", "motion": "stretches Cr–O"}, {"frequency_cm-1": 459, "symmetry": "Ag", "relative_intensity": null, "raman_active": true, "kinetic_energy": "O 97%"}, {"frequency_cm-1": 477, "symmetry": "Eu (⊥ c)", "relative_intensity": 44, "raman_active": false, "kinetic_energy": "O 84%"}, {"frequency_cm-1": 509, "symmetry": "Eg", "relative_intensity": null, "raman_active": true, "kinetic_energy": "O 98%"}, {"frequency_cm-1": 524, "symmetry": "Eu (⊥ c)", "relative_intensity": 13, "raman_active": false, "kinetic_energy": "O 91%", "motion": "stretches Cr–O"}, {"frequency_cm-1": 526, "symmetry": "Au (∥ c)", "relative_intensity": 15, "raman_active": false, "kinetic_energy": "O 84%"}, {"frequency_cm-1": 563, "symmetry": "Eg", "relative_intensity": null, "raman_active": true, "kinetic_energy": "O 99%"}, {"frequency_cm-1": 589, "symmetry": "Au (∥ c)", "relative_intensity": 11, "raman_active": false, "kinetic_energy": "O 96%", "motion": "stretches Cr–O"}, {"frequency_cm-1": 589, "symmetry": "Eu (⊥ c)", "relative_intensity": 15, "raman_active": false, "kinetic_energy": "O 95%"}, {"frequency_cm-1": 608, "symmetry": "Eg", "relative_intensity": null, "raman_active": true, "kinetic_energy": "O 99%", "motion": "stretches Cr–O"}, {"frequency_cm-1": 642, "symmetry": "Ag", "relative_intensity": null, "raman_active": true, "kinetic_energy": "O 99%", "motion": "stretches Cr–O"}, {"frequency_cm-1": 668, "symmetry": "Ag", "relative_intensity": null, "raman_active": true, "kinetic_energy": "O 99%", "motion": "stretches Cr–O"}]}, "structure": {"cell": {"a": 8.954, "c": 10.575}, "sites": [["In", "18f", 0.0421, 0.2667, 0.2069], ["Cr", "3a", 0, 0, 0], ["Cr", "3b", 0, 0, 0.5], ["O", "18f", 0.0245, 0.2046, 0.4031], ["O", "18f", 0.0269, 0.185, 0.8823]], "relaxed_in": "r²SCAN+U (U = 1 eV on Cr)", "starting_structure": "a calculated one from the Alexandria database"}, "ground_state": {"method": "r²SCAN+U", "program": "dft", "energy_above_hull_meV_per_atom": 13, "magnetic_order": "ferrimagnetic", "kind_of_order_is_decided_in_this_method": false}, "notes_on_the_results": {"notes": ["The Born charges, as means over directions and each element's atoms, are 3.34 for In, 3.10 for Cr and −2.19 for O. A line's dipole needn't follow from the mean Born charges, since their principal values run from 2.27 to 3.63 for Cr and from −2.87 to −1.56 for O.", "The remaining notes are on the crystal's structure and ground state.", "The magnetic order is undecided, since the lowest states are too close to rank with confidence. Its opposed Cr moments are equal, as in an antiferromagnet, and it counts as ferrimagnetic only because no symmetry relates their sites."]}, "run_times": {"this_property": ["r²SCAN+U finite-difference Γ-point phonons with their ground state (20 atoms, 54 k-points, spin-polarised): 2.3 min on 16 vCPUs (AMD EPYC).", "r²SCAN+U single point with Berry-phase polarisation, 21 runs (20 atoms, 5×5×5 k-mesh, spin-polarised): 12 to 56 s each on 16 vCPUs, summing to 12 min.", "HSE06 single point (20 atoms, 3×3×3 k-mesh, spin-polarised): 26 s on 16 vCPUs (AMD EPYC).", "HSE06 DFPT permittivity and Born charges with their ground state (20 atoms, 3×3×3 k-mesh, further k-points of its own for the field's response, spin-polarised): 3.5 min on 32 vCPUs (AMD EPYC).", "Together these used 5.9 vCPU-hours."]}}